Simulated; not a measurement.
{"formula": "CaAsP", "space_group": "C2", "property": "relaxed structure and formation energy", "method": {"name": "r²SCAN", "program": "dft", "known_error": "On compounds other than oxides and halides in our tests, it missed measured formation enthalpies by 0.06 eV per atom and volumes by 1.6% on average. Its competing phases and elements may have used one too. Put on one zero, their energies agreed within 0.13 meV per atom in nine of ten, but about one magnetic run in fifty ended in another state."}, "notes": ["A learned potential took the relaxation's first steps, and DFT finished it. No distortion of lower symmetry was looked for, except any that an order of spins or orbitals brings, so the crystal may be unstable against one.", "The hull is built from a list of measured and predicted phases of these elements, in the same method. Most of those were relaxed by a learned potential and then loosely by DFT, which in a few left the potential's cell as it was.", "A label such as Ca1 counts that element's sites, in the structure's order.", "The formation energy is relative to fcc Ca, black As (not its usual form) and black P (measured enthalpies usually start from red P or else from white P, which lies higher).", "Our list of phases has no other structure of this formula, so none was compared."], "caution": "Some of these results are doubtful; see the notes after them.", "structure": {"cell": {"a": 5.519, "b": 9.567, "c": 5.728, "beta": 114.66}, "sites": [["Ca", "2a", 0, 0, 0], ["Ca", "2b", 0, 0.265, 0.5], ["As", "4c", 0.0989, 0.5262, 0.2354], ["P", "4c", 0.0879, 0.7419, 0.7132]], "relaxed_in": "r²SCAN", "before_relaxation": {"source": "a calculated one from the Alexandria database", "space_group": "C2", "cell": {"a": 5.548, "b": 9.562, "c": 5.745, "beta": 115.03}, "sites": [["Ca", "2a", 0, 0, 0], ["Ca", "2b", 0, 0.2629, 0.5], ["As", "4c", 0.1014, 0.5236, 0.2387], ["P", "4c", 0.0898, 0.7424, 0.7142]]}}, "values": {"formation_energy_eV_per_atom": -0.861, "energy_above_hull_meV_per_atom": 60, "cohesive_energy_eV_per_atom": 3.64, "band_gap_eV": 0.67, "gap_is_direct": false, "least_direct_gap_eV": 0.93, "density_g_per_cm3": 3.53, "volume_Å3_per_atom": 22.9, "magnetic_order": "none", "dimensions_of_bonding": 3, "is_polar": true, "nearest_neighbours_Å": {"P–P": 2.22, "As–P": 2.38, "Ca–P": 2.96, "Ca–As": 3.01}, "neighbours": {"Ca1": "4 As (2 at 3.01 and 2 at 3.04 Å) and 4 P (2 at 3.11 and 2 at 3.18 Å)", "Ca2": "4 P (2 at 2.96 and 2 at 3.01 Å) and 4 As (2 at 3.09 and 2 at 3.10 Å)", "As": "1 P at 2.38 Å, 1 As at 2.45 Å (P–As–As 97°) and 4 Ca at 3.01 to 3.10 Å", "P": "1 P at 2.22 Å, 1 As at 2.38 Å (P–P–As 97°) and 4 Ca at 2.96 to 3.18 Å"}, "shortest_distances_of_other_pairs_Å": {"Ca–Ca": 3.78}, "lowest_mixture_of_other_formulas": [{"formula": "Ca5P8", "space_group": "C2/m", "share_of_atoms": 0.542, "formation_energy_eV_per_atom": -1.081, "structure_is_from": "the Materials Project"}, {"formula": "CaAs3", "space_group": "P-1", "share_of_atoms": 0.417, "formation_energy_eV_per_atom": -0.675, "structure_is_from": "the Materials Project"}, {"formula": "CaAs", "space_group": "P-62m", "share_of_atoms": 0.042, "formation_energy_eV_per_atom": -1.288, "structure_is_from": "the Materials Project"}], "energy_above_that_mixture_meV_per_atom": 60}, "notes_on_the_results": {"notes": ["With a gap as narrow as this crystal's, r²SCAN can put the wrong valley lowest, as it does in Ge.", "Through its 4 P, Ca1 shares corners with 12 Ca (Ca–P–Ca 76 to 134°). Through its 4 P, Ca2 shares edges with 2 Ca, and corners with 8 Ca (Ca–P–Ca 76 to 134°). That count leaves out As.", "No moments survive from a start with parallel spins.", "The band gap is indirect, from a point near k = (0.53, 0.02, −0.17) to a point near k = (0.17, 0, 0.12). The least direct gap lies at the zone-boundary point k = (0.5, 0.5, 0). Here k is in the reciprocal axes of the conventional cell.", "At its size, the gap in r²SCAN is typically 20 to 40% too narrow, by our tests, and can be under half the real one."]}, "run_times": {"relaxation_and_ground_state": ["The learned potential PET-MAD, first guess at the structure, which DFT may not use (6 atoms): 14 s on 4 vCPUs (AMD EPYC).", "r²SCAN single point, 2 runs (6 atoms): 11 s (4×4×4 k-mesh, spin-polarised) and 15 s (294 k-points) on 4 vCPUs (AMD EPYC).", "r²SCAN relaxation (6 atoms, 135 k-points, 5 steps): 18 s on 4 vCPUs (AMD EPYC).", "r²SCAN single point with band energies (6 atoms, 180 k-points, bands at 274 k-points): 16 s on 16 vCPUs (AMD EPYC).", "r²SCAN single point with band energies, 3 runs (6 atoms, 180 k-points): from 9 s (bands at 10 k-points) to 22 s (bands at 102 k-points) on 4 vCPUs (AMD EPYC), summing to 46 s.", "Together these used 11 vCPU-minutes."]}}